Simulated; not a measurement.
{"formula": "AuIn2Te", "space_group": "Pmn2_1", "property": "band gap", "method": {"name": "HSE06, without phonons or spin–orbit coupling, but for the values that name the coupling", "program": "dft", "known_error": "In our tests HSE06 closed several narrow gaps, of up to 0.3 eV, and an optical one of 0.75 eV. A zero can also be false where the real crystal has a lower symmetry."}, "notes": ["The calculation keeps the crystal's symmetry, so it could miss a gap that needs orbitals or charges to order, or atoms to pair."], "structure": {"cell": {"a": 4.358, "b": 9.898, "c": 5.039}, "sites": [["Au", "2a", 0, 0.154, 0], ["In", "2a", 0, 0.0236, 0.496], ["In", "2a", 0, 0.3583, 0.6365], ["Te", "2a", 0, 0.6518, 0.7399]], "relaxed_in": "r²SCAN+rVV10", "starting_structure": "a calculated one from the Alexandria database"}, "values": {"band_gap_eV": 0.0, "band_gap_with_spin_orbit_eV": 0.0}, "ground_state": {"method": "r²SCAN+rVV10", "program": "dft", "energy_above_hull_meV_per_atom": 107, "band_gap_eV": 0.0, "band_gap_with_spin_orbit_eV": 0.0, "magnetic_order": "none"}, "notes_on_the_results": {"notes": ["When HSE06 is made self-consistent with spin–orbit coupling, there is still no gap."]}, "run_times": {"this_property": ["HSE06 single point with band energies (8 atoms, 64 k-points, bands at 4 k-points): 21 s on 16 vCPUs (Intel Xeon).", "r²SCAN+SOC single point with band energies (8 atoms, 120 k-points, with a search for the band edges over many further k-points): 42 s on 16 vCPUs (Intel Xeon).", "HSE06+SOC single point (8 atoms, 64 k-points): 2.1 min on 16 vCPUs (AMD EPYC).", "r²SCAN single point, 2 runs (8 atoms): 18 s (48 k-points) and 48 s (432 k-points) on 4 vCPUs (Intel Xeon).", "r²SCAN single point with band energies (8 atoms, 210 k-points, bands at 210 k-points): 32 s on 16 vCPUs (Intel Xeon).", "Together these used 64 vCPU-minutes."]}}